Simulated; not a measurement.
{"formula": "Ti2Rh3Ir3", "space_group": "Pmmm", "property": "orbital make-up of the electronic states", "method": {"name": "r²SCAN, with Löwdin's projections of the states", "program": "our DFT code", "known_error": "In our tests on 61 crystals, our DFT code and VASP agreed within 0.05 eV on a centre and 1 point on a share nine times in ten, but another choice of orbitals often changes a share by 10 to 60% of itself, and typically moves a centre by 0.1 eV, or by 0.3 for an early metal's d and 0.7 for a metal's p."}, "notes": ["Our DFT code projects the states on free atoms' orbitals, made orthogonal by Löwdin's method, and our own script averages over energy, so counts and shares are approximate.", "A shell's centre is the mean energy of the middle 80% of its filled states, over all its element's atoms, and its marks are the means around their 10% and 90% points. Its count includes its share of the bonds, so a formally empty shell has one too.", "Energies are from the Fermi level, and states are counted down to −12 eV, or −17 for Ti 3d. A shell may have gaps between its marks, so its centre is a mean and needn't be a level. Weight in a distant band can pull a mark far out, and the centre too.", "Densities of states are of both spins, and are converged to about 5%, except beside narrow peaks and in dips. Those at the Fermi level are averaged over about 0.1 eV, so beside a steep edge they take in its tail.", "The rest of the states lies in shells that aren't named, such as most elements' outer s, or in no orbital, as between the atoms. Most metals' empty p shells aren't projected on, so their neighbours' counts and shares take in part of that weight.", "These states are calculated without spin–orbit coupling, which would split Ir 5d."], "structure": {"cell": {"a": 3.832, "b": 3.844, "c": 7.662}, "sites": [["Ti", "2q", 0, 0, 0.2495], ["Rh", "1e", 0, 0.5, 0], ["Rh", "2t", 0.5, 0.5, 0.2494], ["Ir", "1b", 0.5, 0, 0], ["Ir", "1d", 0.5, 0, 0.5], ["Ir", "1g", 0, 0.5, 0.5]], "relaxed_in": "r²SCAN", "starting_structure": "a calculated one from the Alexandria database"}, "values": {"filled_shells": {"Ti 3d": {"electrons_per_atom": 2.8, "centre_eV": -2.47, "lower_mark_eV": -5.3, "upper_mark_eV": -0.4}, "Rh 4d": {"electrons_per_atom": 8.2, "centre_eV": -2.92, "lower_mark_eV": -5.3, "upper_mark_eV": -0.8}, "Ir 5d": {"electrons_per_atom": 7.9, "centre_eV": -3.2, "lower_mark_eV": -5.4, "upper_mark_eV": -0.8}}, "states_at_the_fermi_level_per_eV_per_atom": 0.7, "mean_states_per_eV_per_atom_in_ranges_from_the_fermi_level": {"−1.5 to 0 eV": 1.16, "−0.3 to 0 eV": 1.03, "0 to 0.3 eV": 0.58, "0 to 1.5 eV": 0.49}, "shares_at_the_fermi_level_percent": {"Ir 5d": 35, "Rh 4d": 31, "Ti 3d": 18, "the rest": 16}, "states_at_the_fermi_level_per_eV_per_atom_of_its_element": {"Ti 3d": 0.5, "Rh 4d": 0.58, "Ir 5d": 0.65}}, "ground_state": {"method": "r²SCAN", "program": "our DFT code", "energy_above_hull_meV_per_atom": 1, "magnetic_order": "none"}, "notes_on_the_results": {"notes": ["Within 1.5 eV of the Fermi level the density of states, per eV and atom and averaged over about 0.1 eV, is highest (1.65) at −1.10 eV. Within 1.5 eV of the Fermi level it is lowest (0.36) at +1.40 eV."]}, "run_times": {"this_property": ["Our DFT code, r²SCAN single point with density of states (8 atoms, 405 k-points, 2,601-point k-mesh for the density of states): 24 s on 16 vCPUs (AMD EPYC)."]}}